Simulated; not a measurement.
{"formula": "LaYPt4Ge4", "space_group": "P4mm", "property": "optical response and colour of a metal", "method": {"name": "r²SCAN", "program": "dft", "known_error": "In our tests on 21 metals, its reflectance near 633 nm missed the measured one by 4 percentage points in the median, but by 19 to 28 in copper, TiN and AuAl₂, and in an earlier test by 38 in VN."}, "notes": ["The spectrum is that of independent particles, without local fields or spin–orbit coupling. The free electrons' damping isn't calculated, but taken as 0.1 eV. The transitions between bands are smeared by 0.1 eV, and their lifetimes, which would smooth peaks and dips, are left out.", "A reflectance is a flat surface's at normal incidence, and the colour is that of its mirror reflection in daylight. They and ε are means over polarisations. The film is free-standing and has that mean ε, and the sunlight is AM1.5G. The sphere is far smaller than the wavelength, and a value for a range is a mean over photon energy.", "r²SCAN misplaces the f levels of La, so the transitions from or to them are unreliable.", "The lowest plasmon is taken as the first energy at which ε₁ rises through zero with an ε₂ under 2, or under 5 if that zero is sharp. The strongest peak of energy loss can lie far higher. Over 8 eV ε₁ often grazes zero, so the plasmon can be many eV wide, and another zero could have counted. Its energy hasn't been tested against measurement."], "values": {"unscreened_plasma_energy_of_free_electrons_eV": 4.57, "least_unscreened_plasma_energy_over_polarisations_eV": 2.54, "polarisation_of_plasmon_and_onset": "across c", "lowest_plasmon_eV": 15.76, "interband_onset_eV": null, "reflectance_percent": {"450 nm": 40, "550 nm": 42, "633 nm": 55, "650 nm": 55}, "permittivity_at_633_nm": {"ε1": -4.2, "ε2": 13}, "interband_ε2": {"0.5 eV": 54, "0.75 eV": 46, "1 eV": 30, "1.25 eV": 23, "1.5 eV": 18, "2 eV": 12, "3 eV": 9.1, "5 eV": 8.1}, "plasmonic_quality_−ε1/ε2_at_633_nm": 0.32, "colour_CIELAB": {"L*": 73, "a*": 8, "b*": 6, "C*": 10}, "sunlight_absorbed_by_an_opaque_piece_percent": 42, "daylight_through_a_10_nm_film_percent": 39, "width_of_hyperbolic_range_eV": 0.0, "absorption_of_a_small_sphere_in_water_um2_per_um3": {"400 to 700 nm": 21, "700 to 1350 nm": 6.6}, "mean_interband_ε2_from_800_to_2500_nm": 33}, "structure": {"cell": {"a": 4.368, "c": 9.935}, "sites": [["La", "1a", 0, 0, 0], ["Y", "1b", 0.5, 0.5, 0.4933], ["Pt", "1a", 0, 0, 0.3701], ["Pt", "1b", 0.5, 0.5, 0.1249], ["Pt", "2c", 0.5, 0, 0.7407], ["Ge", "1a", 0, 0, 0.6139], ["Ge", "1b", 0.5, 0.5, 0.873], ["Ge", "2c", 0.5, 0, 0.2494]], "relaxed_in": "r²SCAN", "starting_structure": "a guess, made by putting other elements into another crystal's structure, and relaxing or resizing it with learned potentials"}, "ground_state": {"method": "r²SCAN", "program": "dft", "energy_above_hull_meV_per_atom": 16, "magnetic_order": "none"}, "notes_on_the_results": {"notes": ["The free electrons' plasma energy is 4.57 eV (5.3 across c and 2.5 along c). The plasmon is given for light polarised across c, where the crystal conducts best. That polarisation's ε₁ first rises through zero at 2.27 eV, but with an ε₂ of 10 that is too damped to count as a plasmon. The lowest zero that is sharp, or has little loss, is the plasmon at 15.76 eV.", "For light polarised across c, the ε₂ of the transitions between bands is already over 1 at 0.3 eV, the lowest energy that is looked at, so no onset is given. A clear window, in which it stays under 1 just above the plasmon, is looked for only where the plasmon lies under 5 eV.", "At 633 nm, depending on the polarisation, it reflects 53% across c and 58% along c, a contrast of 5 points.", "The absorption of a small sphere of it in water has no strong, clear peak between 0.5 and 5 eV, but rises to 50 μm² per μm³ by 5 eV. The sphere's plasmon needs ε₁ near −3.5 and a small ε₂.", "From 5.50 eV to 6.65 eV, ε₁ is negative for one polarisation and positive for another, and that is the widest of several such stretches. But to count as hyperbolic it has to be larger in size than ε₂ in both, and no such range is 0.05 eV wide. Within that stretch it comes nearest at 6.08 eV, where ε is 1.5 + 8.2i across c and −1.0 + 7.0i along c."]}, "run_times": {"this_property": ["r²SCAN single point with independent-particle optics (10 atoms, 294 k-points, 147-point k-mesh for the optics, 171 bands, k·p interpolation between the k-points): 1.9 min on 4 vCPUs (AMD EPYC)."]}}